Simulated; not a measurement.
{"formula": "LaCuAs2", "space_group": "I4/mmm", "property": "relaxed structure and formation energy", "method": {"name": "r²SCAN", "program": "dft", "known_error": "On compounds other than oxides and halides in our tests, it missed measured formation enthalpies by 0.06 eV per atom and volumes by 1.6% on average. Its competing phases and elements may have used any of our builds. Put on one zero, their energies agreed within 0.13 meV per atom in nine of ten, but about one magnetic run in fifty ended in another state."}, "notes": ["A learned potential took the relaxation's first steps, and DFT finished it. No distortion of lower symmetry was looked for, except any that an order of spins or orbitals brings, so the crystal may be unstable against one.", "The hull is built from a list of measured and predicted phases of these elements, in the same method. Most of those were relaxed by a learned potential and then loosely by DFT, which in a few left the potential's cell as it was.", "In our tests the cohesive energies of 22 transition metals missed by 0.4 eV per atom on average, and a compound carries its elements' errors in proportion.", "The states at the Fermi level are averaged over about 0.1 eV.", "A label such as As1 counts that element's sites, in the structure's order.", "The formation energy is relative to double hcp La, fcc Cu and black As (not its usual form)."], "values": {"formation_energy_eV_per_atom": -0.986, "energy_above_hull_meV_per_atom": 7, "cohesive_energy_eV_per_atom": 4.38, "band_gap_eV": 0.0, "states_at_fermi_level_per_eV_per_atom": 0.22, "unenhanced_sommerfeld_coefficient_mJ_per_K2_per_mol_of_atoms": 0.52, "density_g_per_cm3": 7.02, "volume_Å3_per_atom": 20.84, "magnetic_order": "none", "dimensions_of_bonding": 3, "is_polar": false, "nearest_neighbours_Å": {"Cu–As": 2.49, "As–As": 2.84, "La–As": 3.1}, "neighbours": {"La": "8 As (4 at 3.10 and 4 at 3.17 Å), 4 Cu at 3.38 Å and 4 La at 4.01 Å", "Cu": "4 As at 2.49 Å, 4 Cu at 2.84 Å and 4 La at 3.38 Å [CuAs₄ tetrahedron]", "As1": "4 As at 2.84 Å and 4 La at 3.17 Å", "As2": "4 Cu at 2.49 Å and 4 La at 3.10 Å"}, "lowest_mixture_of_other_formulas": [{"formula": "La4Cu5As8", "space_group": "Amm2", "share_of_atoms": 0.85, "formation_energy_eV_per_atom": -0.927, "structure_is_from": "the Materials Project"}, {"formula": "LaAs2", "space_group": "P2_1/c", "share_of_atoms": 0.15, "formation_energy_eV_per_atom": -1.237, "structure_is_from": "the Materials Project"}], "energy_above_that_mixture_meV_per_atom": -13}, "structure": {"cell": {"a": 4.015, "c": 20.692}, "sites": [["La", "4e", 0, 0, 0.1185], ["Cu", "4d", 0, 0.5, 0.25], ["As", "4c", 0, 0.5, 0], ["As", "4e", 0, 0, 0.321]], "relaxed_in": "r²SCAN", "before_relaxation": {"source": "a calculated one from the Alexandria database", "space_group": "I4/mmm", "cell": {"a": 4.043, "c": 20.577}, "sites": [["La", "4e", 0, 0, 0.1187], ["Cu", "4d", 0, 0.5, 0.25], ["As", "4c", 0, 0.5, 0], ["As", "4e", 0, 0, 0.3226]]}}, "notes_on_the_results": {"notes": ["Through its 8 As, La shares faces with 5 La, edges with 4 Cu, and corners with 8 La and 8 Cu. Through its 4 As, Cu shares edges with 4 La and 4 Cu, and corners with 8 La and 4 Cu (Cu–As–Cu 108°).", "The crystal lies 7 meV per atom above another structure of this formula, one built by analogy in space group Fmm2. That structure has a formation energy of −0.994 eV per atom and 21.0 Å³ per atom, and is listed with 8 atoms in its primitive cell. On its own mesh of k-points, that structure's gap is zero in r²SCAN.", "No lower state came from starting with parallel spins.", "Its electrons could fill whole bands, but these overlap the next by at least 1.06 eV."]}, "run_times": {"relaxation_and_ground_state": ["The learned potential PET-MAD, first guess at the structure, which DFT may not use (8 atoms): 13 s on 4 vCPUs (AMD EPYC).", "r²SCAN single point, 5 runs (8 atoms): from 8 s (243 k-points, light settings) to 23 s (243 k-points, spin-polarised, light settings) on 4 vCPUs (Intel Xeon), summing to 66 s.", "r²SCAN relaxation (8 atoms, 243 k-points, 5 steps): 19 s on 4 vCPUs (Intel Xeon).", "r²SCAN relaxation (8 atoms, 576 k-points, 3 steps): 11 s on 16 vCPUs (Intel Xeon).", "r²SCAN single point with band energies (8 atoms, 256 k-points, bands at 157 k-points): 6 s on 16 vCPUs (AMD EPYC).", "Together these used 11 vCPU-minutes."]}}